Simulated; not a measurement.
{"formula": "NiRuRh", "space_group": "Imm2", "property": "plasma frequency and Fermi velocity", "method": {"name": "r²SCAN", "program": "The DFT code and BoltzTraP2 26.3.1", "known_error": "In our tests on 28 metals, its plasma frequencies missed the measured ones by 13% in the median and were mostly too high, most of all in the magnets Fe and FeSn, at 1.7 and 2.6 times the measured."}, "notes": ["BoltzTraP2 interpolated the bands from 766 irreducible k-points. The sums over the Fermi surface are at 300 K, without spin–orbit coupling. The plasma frequency is Drude's, unscreened. All electrons are taken to have one mean free path λ, which isn't calculated. Correlations that make electrons heavier are left out."], "values": {"plasma_frequency_eV": 5.68, "rms_fermi_velocity_1e5_m_per_s": 3.98, "resistivity_times_mean_free_path_1e-16_ohm_m2": 6.49, "lowest_plasma_frequency_eV": 5.11, "highest_plasma_frequency_eV": 6.34, "resistivity_times_mean_free_path_along_best_axis_1e-16_ohm_m2": 5.5, "resistivity_times_mean_free_path_along_worst_axis_1e-16_ohm_m2": 8.12}, "structure": {"cell": {"a": 2.662, "b": 3.648, "c": 7.789}, "sites": [["Ni", "2a", 0, 0, 0], ["Ru", "2a", 0, 0, 0.3393], ["Rh", "2a", 0, 0, 0.6689]], "relaxed_in": "r²SCAN", "starting_structure": "a calculated one from the Alexandria database"}, "ground_state": {"method": "r²SCAN", "program": "dft", "energy_above_hull_meV_per_atom": 64, "magnetic_order": "none"}, "notes_on_the_results": {"notes": ["The plasma frequency is 6.34 eV along a, 5.53 along b and 5.11 along c, with a root mean square of 5.68. On their own k-mesh, these sums have 0.98 states per eV and atom at the Fermi level.", "The resistivity times λ is 5.50 × 10⁻¹⁶ Ω m² along a, 6.35 along b and 8.12 along c, with a harmonic mean of 6.49."]}, "run_times": {"this_property": ["r²SCAN single point with band energies, 3 runs (3 atoms, 1,125 k-points): from 19 s (bands at 308 k-points) to 25 s (bands at 766 k-points) on 4 vCPUs, summing to 63 s.", "BoltzTraP2, band interpolation and Boltzmann transport, 2 runs (3 atoms, 6 bands): 7 s (308 irreducible k-points) and 10 s (766 irreducible k-points) on 4 vCPUs (AMD EPYC).", "Together these used 5.3 vCPU-minutes."]}}